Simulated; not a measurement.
{"formula": "Mg2Mn12P7", "space_group": "P-6", "property": "Bader charges", "method": {"name": "r²SCAN, with Bader's analysis of the density", "program": "our DFT code", "known_error": "In our tests on over 100 crystals, our DFT code's and VASP's mean charges of an element differed by 0.01 e in the median, and by about 0.3 e at most, in perchlorates, where our DFT code's match a calculation with all the electrons."}, "notes": ["Sites are numbered by element in the order of the structure's list, and are given only where an element's atoms differ by 0.05 e or more.", "A range is over the atoms of one site, which the magnetic order or its distortion makes unlike.", "A Bader charge is not an oxidation state: in a salt it's usually smaller, and in an alloy it also counts how the atoms share the space.", "Our own script averages the atoms' charges, and gives any maximum of the density on a bond between two like atoms of a non-metal or metalloid to those atoms.", "Electrons between the atoms, as in an electride, count as an atom's unless the density has a maximum there.", "The remaining notes are on the crystal's structure and ground state.", "r²SCAN can give a metal moments that are too large, or that the real one lacks, and can choose the wrong order.", "r²SCAN's large moments on Mn made several metals' volumes over 5% too large in our tests."], "caution": "The crystal's structure or ground state is in some doubt; see the notes after the results.", "values": {"mean_charges_e": {"Mg": 1.67, "Mn": 0.55, "P": -1.42}, "charges_of_unlike_sites_e": {"Mn1": 0.47, "Mn2": {"from": 0.47, "to": 0.54}, "Mn3": {"from": 0.36, "to": 0.43}, "Mn4": 0.81, "P1": -1.29, "P2": -1.44, "P3": {"from": -1.47, "to": -1.42}}, "mean_basin_volumes_Å3": {"Mg": 5.8, "Mn": 11.3, "P": 18.9}}, "structure": {"cell": {"a": 9.419, "c": 3.634}, "sites": [["Mg", "1a", 0, 0, 0], ["Mg", "1d", "1/3", "2/3", 0.5], ["Mn", "3j", 0.0966, 0.382, 0], ["Mn", "3j", 0.3871, 0.2194, 0], ["Mn", "3k", 0.055, 0.768, 0.5], ["Mn", "3k", 0.5328, 0.1021, 0.5], ["P", "1e", "2/3", "1/3", 0], ["P", "3j", 0.0892, 0.6258, 0], ["P", "3k", 0.2436, 0.0435, 0.5]], "relaxed_in": "r²SCAN", "starting_structure": "a calculated one from the Alexandria database"}, "ground_state": {"method": "r²SCAN", "program": "our DFT code", "energy_above_hull_meV_per_atom": 30, "magnetic_order": "antiferromagnetic"}, "notes_on_the_results": {"notes": ["The remaining notes are on the crystal's structure and ground state.", "A non-collinear magnetic order, of which none was calculated, is likely to be lower.", "In its magnetic order, a distortion strains the crystal by up to 0.4% and shifts atoms by up to 0.05 Å, which is averaged out in the structure that is given."]}, "run_times": {"this_property": ["Our DFT code, r²SCAN single point with Bader charges (42 atoms, 160 k-points, spin-polarised): 4.3 min on 16 vCPUs (AMD EPYC)."]}}